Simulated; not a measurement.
{"material": "amorphous SiO₂/largely crystalline HfO₂ with an oxide layer of 50% Dy and 50% La, at 3.6×10¹⁴ cations/cm²", "family": "thinner and thicker dipole layers between amorphous silica and largely crystalline hafnia", "design": {"dopant": "La", "codopant": "Dy", "share": 50, "cations": 4}, "added_cations_1e14_per_cm2": {"Dy": 1.81, "La": 1.81}, "method": "Learned potentials made this structure. NEP89 quenched the two films, and PET-MAD relaxed them, and then, with every mass set to 25 u, melted the middle of the stack at 5000 K, held it at 3200 K for 4.5 ps, cooled it to 1400 K in 9 ps and then to 100 K, and relaxed it. r²SCAN in our DFT code at 500 eV (PAW, Γ point, dipole correction) then relaxed it for up to 12 steps, towards 0.12 eV/Å. Atoms tagged 0 stayed where the potentials put them, and those tagged 2 moved as one body. The undoped stacks' and crystalline oxides' values were calculated beforehand in our DFT code, with the same PAW files. A threshold shift is the vacuum step of a blank, which is the same stack with a layer of HfO₂, less this stack's. The learned potential is poor for open 4f shells, so it melted Y in place of Dy, and only the DFT relaxation tells the two apart. There Dy is trivalent, with its 4f electrons held in the core, so their levels are left out of the gap. The blank's layer has as many cations as this one. What HSE06 adds to the blank is taken from a blank with eight. No cell was tested for whether bonds still join the silica to the hafnia.", "check_against_measurements": "At this dose the method failed its check. With La, Al and Y, mean shifts from the blank were 0.165 V off, where predicting no shift gives 0.166, though the three came out in the measured order. From the stack with no layer, which wasn't the check's zero, they were 0.05 V off. The measured values were interpolated or scaled from other doses, and the other elements and quantities are unchecked at this one. Measured with Dy alone, in other stacks: about −0.25 V from a 1 nm cap, of which an unknown share reached the interface (Van Elshocht et al., Journal of Vacuum Science and Technology B 27, 209, 2009). Measured with La alone, in other stacks: −55 mV for each 10¹⁴/cm² (Suarez-Segovia et al., IEEE Electron Device Letters), and −0.35 V from a cap of unknown dose (Sato et al., VLSI Symposium 2008).", "limits": "There is no silicon channel, gate metal or fixed charge, and the layer was put at the interface by hand. The potentials have no explicit long-range electrostatics. PET-MAD's energies favour large dipoles more than r²SCAN's do, so it probably exaggerates differences between layers. The slab's free faces can set its gap. The melt's height is fixed by an assumed volume for each oxide, which the added thickness mostly repeats.", "note": "This is one small glass. Its step scatters from glass to glass by 0.6 to 1.2 V, depending on the layer, so only the mean of many is a prediction. A state's shares are as our DFT code divides it among the atoms, and another division would give other shares.", "caution": "Some of these results are doubtful; see the notes after them.", "zero_of_the_shifts": "The blank only adds HfO₂ to HfO₂, which should shift nothing, yet its vacuum step lies 0.21 ± 0.05 V from that of the stack with no layer, for an unknown cause. So the zero of these shifts is unsure by about that much, and those from the blank were mostly more negative than the measured ones.", "threshold_shift_of_all_cells_V": {"mean": -0.312, "standard_error": 0.072, "cells": 128, "mean_from_the_stack_with_no_layer": -0.099}, "r2SCAN": {"vacuum_step_hafnia_less_silica_eV": -0.284, "slab_gap_eV": 4.332, "highest_filled_state_shares": {"O": 0.96, "Si": 0.0, "Hf": 0.04, "La": 0.0, "Dy": 0.0}, "lowest_empty_state_shares": {"O": 0.46, "Si": 0.07, "Hf": 0.36, "La": 0.08, "Dy": 0.02}, "threshold_shift_V": -1.707, "largest_force_left_eV_per_angstrom": 0.089, "dopants": {"Dy": {"effective_coordination_number": 4.88, "oxygen_bond_angstrom": 2.235, "share_of_its_oxygens_on_Si": 0.55, "share_of_its_oxygens_on_Hf": 0.55}, "La": {"effective_coordination_number": 4.83, "oxygen_bond_angstrom": 2.395, "share_of_its_oxygens_on_Si": 0.5, "share_of_its_oxygens_on_Hf": 0.7}}, "Si_O_Si_bridges": 40, "oxygens_on_one_Si": 16, "O_O_bonds": 0}, "structure_from_the_learned_potentials": {"cell_angstrom": [10.5, 10.5, 28.0], "elements": "O O O Si O Si O Si O O O Si Si O Si O Si O O Si O O O Si Si O O O Si Si O Si O Si O Si O Si O Si O O Si O Si O O O O Si O O O O O O O O O O Si O Si O Si O O O O O Si O Hf Hf O Hf O O O O O O Hf O Hf Hf O Hf O Hf O O O O O Hf Hf Hf O O Hf O Hf O O O O Hf Hf O O O Hf O O O Hf O O Hf O O O Hf O O O O O O Hf O Hf O O O Hf O O Hf O O Hf O O O La O La O Dy Dy O O", "tags": "1110100110100011111010010000001110010101011001001011010100111100100011102221121221221211112211121112121211212121221211222122212121112122121212211111111111", "positions_angstrom": [[2.77, 5.799, 9.976], [3.294, 4.173, 12.443], [4.664, 0.181, 9.842], [3.048, 6.274, 8.472], [7.974, 6.7, 11.185], [3.704, 4.766, 6.007], [3.866, 1.414, 7.518], [6.631, 2.954, 12.452], [0.635, 8.585, 11.848], [5.513, 8.206, 5.392], [6.137, 2.905, 16.862], [8.765, 9.824, 6.325], [5.03, 0.634, 8.334], [2.208, 0.648, 5.569], [3.463, 10.48, 10.942], [3.897, 1.252, 15.188], [5.645, 7.255, 9.019], [8.504, 9.123, 11.36], [8.388, 1.584, 9.893], [8.962, 6.721, 6.516], [3.309, 9.051, 11.747], [8.94, 5.704, 7.796], [10.147, 10.12, 5.481], [0.118, 6.637, 16.731], [7.987, 1.631, 8.312], [7.657, 6.452, 5.546], [0.04, 3.918, 8.953], [5.44, 9.821, 7.443], [5.764, 9.775, 5.836], [8.961, 4.293, 8.593], [3.393, 1.136, 12.045], [7.215, 8.158, 11.362], [0.983, 1.654, 8.363], [3.611, 1.467, 5.917], [2.461, 5.691, 5.404], [7.18, 5.386, 10.791], [8.666, 0.412, 7.515], [9.324, 5.019, 14.419], [1.766, 6.825, 7.651], [1.024, 0.132, 8.923], [6.324, 6.992, 7.59], [8.13, 4.413, 9.945], [2.084, 8.502, 12.679], [6.371, 1.542, 8.385], [6.106, 6.777, 5.984], [9.809, 0.472, 12.293], [8.414, 3.063, 7.663], [5.112, 5.533, 5.581], [2.219, 10.45, 9.927], [1.471, 6.856, 6.042], [6.367, 8.336, 9.959], [10.209, 10.361, 9.807], [4.819, 0.511, 5.241], [2.249, 6.921, 13.063], [8.879, 8.308, 6.921], [5.677, 2.405, 11.297], [3.632, 4.993, 7.628], [3.628, 3.132, 5.595], [10.149, 8.17, 16.513], [8.822, 3.585, 15.115], [9.751, 9.283, 12.37], [5.835, 5.795, 9.865], [1.202, 9.896, 5.987], [1.726, 8.403, 5.508], [9.648, 1.066, 10.746], [1.096, 9.805, 7.592], [4.09, 7.516, 8.671], [7.354, 10.024, 5.508], [0.227, 2.285, 10.861], [2.439, 3.246, 9.962], [1.021, 2.778, 9.499], [10.402, 6.494, 5.774], [4.055, 9.454, 22.325], [9.312, 9.449, 22.338], [5.202, 0.701, 22.759], [2.774, 6.06, 18.61], [1.446, 4.322, 19.105], [0.276, 2.449, 20.941], [9.939, 0.848, 15.186], [5.528, 5.953, 20.94], [5.198, 4.204, 22.755], [10.376, 5.844, 15.312], [4.051, 5.95, 22.325], [8.058, 2.449, 20.754], [2.353, 9.413, 18.62], [1.393, 0.701, 21.223], [7.031, 4.241, 19.128], [0.31, 9.612, 15.308], [8.15, 2.419, 12.577], [7.858, 6.024, 18.555], [0.279, 9.451, 20.942], [8.053, 5.953, 20.754], [5.886, 9.411, 16.523], [9.505, 8.849, 13.888], [1.289, 0.623, 19.12], [1.388, 7.7, 21.219], [3.874, 9.89, 15.893], [0.748, 2.503, 18.546], [7.148, 5.754, 16.78], [2.762, 0.706, 22.698], [9.804, 2.247, 13.795], [10.455, 7.695, 22.753], [3.873, 2.957, 16.744], [5.198, 7.701, 22.756], [4.011, 10.486, 17.947], [6.632, 0.629, 19.019], [8.016, 0.701, 22.716], [3.209, 2.426, 13.57], [4.053, 2.45, 22.327], [3.966, 7.929, 18.466], [2.801, 5.947, 20.736], [9.742, 6.026, 17.938], [1.389, 4.199, 21.22], [2.807, 9.462, 20.738], [3.912, 4.738, 17.677], [5.533, 9.454, 20.946], [7.422, 2.411, 18.437], [6.54, 4.598, 12.012], [2.758, 4.202, 22.694], [9.31, 2.447, 22.337], [0.273, 5.948, 20.937], [6.815, 7.712, 19.027], [8.013, 7.702, 22.711], [6.643, 4.202, 21.236], [10.455, 4.198, 22.755], [1.848, 9.456, 13.986], [2.806, 2.449, 20.737], [9.324, 2.444, 18.019], [2.759, 7.703, 22.688], [4.153, 8.149, 14.992], [5.658, 9.327, 18.456], [2.06, 2.374, 17.15], [9.307, 5.947, 22.336], [5.332, 5.685, 14.86], [8.012, 4.2, 22.71], [8.062, 9.459, 20.755], [6.674, 4.331, 15.348], [10.459, 0.698, 22.758], [1.464, 7.686, 19.128], [6.648, 0.702, 21.24], [7.908, 5.736, 14.227], [5.532, 2.451, 20.947], [6.643, 7.702, 21.237], [1.763, 6.407, 16.825], [1.971, 9.597, 16.622], [5.952, 2.993, 13.93], [6.566, 7.677, 14.864], [3.355, 3.854, 15.129], [1.352, 5.123, 11.698], [1.278, 2.415, 13.636], [3.255, 6.126, 14.95], [4.358, 3.944, 10.584], [10.083, 4.47, 13.107], [6.368, 8.26, 12.683]]}, "structure_after_r2SCAN": {"cell_angstrom": [10.5, 10.5, 28.0], "elements": "O O O Si O Si O Si O O O Si Si O Si O Si O O Si O O O Si Si O O O Si Si O Si O Si O Si O Si O Si O O Si O Si O O O O Si O O O O O O O O O O Si O Si O Si O O O O O Si O Hf Hf O Hf O O O O O O Hf O Hf Hf O Hf O Hf O O O O O Hf Hf Hf O O Hf O Hf O O O O Hf Hf O O O Hf O O O Hf O O Hf O O O Hf O O O O O O Hf O Hf O O O Hf O O Hf O O Hf O O O La O La O Dy Dy O O", "tags": "1110100110100011111010010000001110010101011001001011010100111100100011102221121221221211112211121112121211212121221211222122212121112122121212211111111111", "positions_angstrom": [[2.758, 5.781, 9.965], [3.403, 4.173, 12.32], [4.638, 0.18, 9.84], [3.048, 6.274, 8.472], [7.918, 6.74, 11.217], [3.704, 4.766, 6.007], [3.866, 1.414, 7.518], [6.565, 3.0, 12.466], [0.585, 8.628, 11.887], [5.513, 8.206, 5.392], [5.895, 3.188, 16.888], [8.765, 9.824, 6.325], [5.03, 0.634, 8.334], [2.208, 0.648, 5.569], [3.44, 10.475, 10.96], [3.728, 1.455, 15.233], [5.644, 7.266, 9.015], [8.476, 9.164, 11.341], [8.392, 1.61, 9.889], [8.962, 6.721, 6.516], [3.25, 9.057, 11.786], [8.94, 5.704, 7.796], [10.147, 10.12, 5.481], [-0.16, 6.914, 16.78], [7.987, 1.631, 8.312], [7.657, 6.452, 5.546], [0.04, 3.918, 8.953], [5.44, 9.821, 7.443], [5.764, 9.775, 5.836], [8.961, 4.293, 8.593], [3.378, 1.124, 12.07], [7.181, 8.209, 11.368], [0.968, 1.651, 8.339], [3.611, 1.467, 5.917], [2.461, 5.691, 5.404], [7.168, 5.415, 10.788], [8.666, 0.412, 7.515], [9.167, 5.211, 14.432], [1.766, 6.825, 7.651], [1.019, 0.138, 8.919], [6.324, 6.992, 7.59], [8.133, 4.45, 9.946], [2.015, 8.553, 12.742], [6.371, 1.542, 8.385], [6.106, 6.777, 5.984], [9.78, 0.539, 12.273], [8.414, 3.063, 7.663], [5.112, 5.533, 5.581], [2.202, 10.452, 9.935], [1.471, 6.856, 6.042], [6.354, 8.359, 9.946], [10.198, 10.369, 9.791], [4.819, 0.511, 5.241], [2.174, 6.984, 13.191], [8.879, 8.308, 6.921], [5.652, 2.402, 11.306], [3.632, 4.993, 7.628], [3.628, 3.132, 5.595], [9.886, 8.446, 16.53], [8.694, 3.758, 15.097], [9.703, 9.357, 12.368], [5.84, 5.804, 9.835], [1.202, 9.896, 5.987], [1.726, 8.403, 5.508], [9.661, 1.085, 10.723], [1.096, 9.805, 7.592], [4.09, 7.516, 8.671], [7.354, 10.024, 5.508], [0.249, 2.289, 10.822], [2.488, 3.195, 9.878], [1.041, 2.788, 9.466], [10.402, 6.494, 5.774], [3.782, 9.76, 22.349], [9.039, 9.755, 22.361], [4.929, 1.007, 22.783], [2.514, 6.385, 18.639], [1.23, 4.624, 19.123], [0.002, 2.755, 20.964], [9.934, 1.083, 15.142], [5.254, 6.259, 20.964], [4.925, 4.51, 22.778], [10.125, 6.066, 15.393], [3.778, 6.257, 22.348], [7.785, 2.755, 20.778], [2.119, 9.715, 18.652], [1.12, 1.007, 21.246], [6.742, 4.539, 19.147], [0.18, 9.795, 15.301], [8.095, 2.496, 12.609], [7.583, 6.306, 18.573], [0.005, 9.757, 20.966], [7.78, 6.259, 20.777], [5.711, 9.672, 16.566], [9.419, 8.985, 13.893], [1.053, 0.93, 19.132], [1.115, 8.006, 21.242], [3.703, 10.092, 15.939], [0.538, 2.809, 18.559], [6.969, 5.982, 16.764], [2.489, 1.012, 22.721], [9.761, 2.469, 13.76], [10.182, 8.002, 22.776], [3.654, 3.25, 16.681], [4.924, 8.008, 22.779], [3.793, 10.735, 17.975], [6.38, 0.941, 19.048], [7.743, 1.008, 22.739], [3.192, 2.522, 13.501], [3.779, 2.757, 22.35], [3.717, 8.209, 18.501], [2.528, 6.254, 20.759], [9.48, 6.326, 18.011], [1.116, 4.505, 21.243], [2.534, 9.768, 20.761], [3.584, 5.152, 17.426], [5.26, 9.76, 20.969], [7.191, 2.712, 18.49], [6.508, 4.618, 11.984], [2.485, 4.508, 22.717], [9.037, 2.753, 22.36], [-0.0, 6.254, 20.96], [6.551, 7.985, 19.046], [7.739, 8.008, 22.734], [6.37, 4.508, 21.26], [10.182, 4.504, 22.778], [1.76, 9.551, 14.017], [2.532, 2.755, 20.76], [9.089, 2.76, 18.078], [2.486, 8.009, 22.711], [4.015, 8.315, 15.108], [5.457, 9.631, 18.492], [1.849, 2.7, 17.158], [9.034, 6.253, 22.36], [5.183, 5.843, 14.832], [7.739, 4.506, 22.734], [7.789, 9.765, 20.778], [6.524, 4.515, 15.329], [10.186, 1.004, 22.781], [1.218, 7.988, 19.15], [6.374, 1.008, 21.263], [7.741, 5.9, 14.199], [5.259, 2.757, 20.97], [6.369, 8.008, 21.261], [1.478, 6.727, 16.885], [1.783, 9.84, 16.64], [5.851, 3.092, 13.931], [6.391, 7.859, 14.888], [3.17, 4.033, 15.005], [1.425, 5.114, 11.816], [1.245, 2.679, 13.427], [3.116, 6.304, 15.202], [4.39, 3.935, 10.46], [9.992, 4.683, 13.148], [6.317, 8.37, 12.671]]}, "notes_on_the_results": {"known_limit": "Where our DFT code holds a lanthanide's 4f shell in the core, it uses pslibrary's PAW files with an added f projector. That projector was set by agreement with VASP, so a repeat in VASP isn't wholly independent. "}, "run_times": ["melt and quench of 2 cells with the learned potential PET-MAD, 64 runs (154 atoms): 1,974 to 5,751 s each on 4 vCPUs (AMD EPYC, Intel Xeon).", "r²SCAN relaxation in our DFT code, 128 runs (154 atoms): 101 to 719 s each on 16 vCPUs (AMD EPYC, Intel Xeon).", "HSE06 single point in our DFT code, 4 runs (154 atoms): 476 to 935 s each on 16 vCPUs (AMD EPYC, Intel Xeon)."]}